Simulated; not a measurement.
{"formula": "ReTcO6", "space_group": "Fm-3m", "property": "band gap", "method": {"name": "HSE06, without phonons or spin–orbit coupling, but for the values that name the coupling", "program": "dft", "known_error": "In our tests HSE06 closed several narrow gaps, of up to 0.3 eV, and an optical one of 0.75 eV. A zero can also be false where the real crystal has a lower symmetry."}, "notes": ["The calculation keeps the crystal's symmetry, so it could miss a gap that needs orbitals or charges to order, or atoms to pair."], "structure": {"cell": {"a": 7.481}, "sites": [["Re", "4a", 0, 0, 0], ["Tc", "4b", 0.5, 0.5, 0.5], ["O", "24e", 0.2491, 0, 0]], "relaxed_in": "r²SCAN", "starting_structure": "a calculated one from the Open Quantum Materials Database"}, "values": {"band_gap_eV": 0.0, "band_gap_with_spin_orbit_eV": 0.0}, "ground_state": {"method": "r²SCAN", "program": "dft", "energy_above_hull_meV_per_atom": 4, "band_gap_eV": 0.0, "band_gap_with_spin_orbit_eV": 0.0, "magnetic_order": "none"}, "notes_on_the_results": {"notes": ["When HSE06 is made self-consistent with spin–orbit coupling, there is still no gap."]}, "run_times": {"this_property": ["HSE06 single point with band energies (8 atoms, 5×5×5 k-mesh, bands at 6 k-points): 15 s on 16 vCPUs (Intel Xeon).", "HSE06 single point (8 atoms, 5×5×5 k-mesh): 8 s on 16 vCPUs (Intel Xeon).", "r²SCAN+SOC single point with band energies (8 atoms, 7×7×7 k-mesh, with a search for the band edges over many further k-points): 5 s on 16 vCPUs (Intel Xeon).", "HSE06+SOC single point with band energies (8 atoms, 5×5×5 k-mesh, bands at 4 k-points): 73 s on 16 vCPUs (Intel Xeon).", "Together these used 27 vCPU-minutes."]}}